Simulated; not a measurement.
{"material": "amorphous As₃₀Ge₁₉S₃₆.₂Se₁₄.₈", "family": "chalcogenide glasses", "design": {"Ge": 19, "As": 30, "Sb": 0, "Si": 0, "Ga": 0, "chalcogens": {"S": 71, "Se": 29}}, "nominal_atomic_percent": {"As": 30, "Ge": 19, "S": 36.21, "Se": 14.79}, "method": "A learned potential (a NEP fitted to r²SCAN-D3) cooled 16 melts of about 400 atoms from 1400 K at 0.5 K/ps in LAMMPS. The melts were cooled under 0.1 GPa, which was then released. The densities and neighbours are the potential's, at 300 K, over the 16 that stayed amorphous. The mean coordination counts an atom's neighbours, which lie within 1.18 times the sum of the covalent radii. The neighbours are counted in the same way. The rest are means over small cells, which the potential quenched faster. r²SCAN-D3 in the DFT code relaxed the atoms without spin, in a cell whose volume the potential had set, and HSE06 was run on the result. A gap lies between a cell's highest filled and lowest empty levels at Γ. The gap without tail states leaves about four orbitals per hundred atoms out of each band. The formation energy is from the elements' crystals, with no correction. The quench is many orders of magnitude faster than any real melt's, and the glass has no hydrogen or pores, so a deposited film may be denser or lighter. This composition may crystallise or unmix when it is really melted. In tests r²SCAN-D3 lowered the potential's resting cells by 20 to 75 meV/atom, so the potential's structures are approximate.", "check_against_measurements": {"summary": "This method's density was compared with 44 bulk chalcogenide glasses. It was 5% low on average and 12% low at worst, and a change between any two was off by 4.4% (root mean square). Between like glasses of one series it did no better than keeping the volume of an atom constant. The error follows the composition, for a reason that is unchecked. Ge–As–Se glasses with at most 25% Ge and at least 60% Se were 6 to 10% too light and GeS₂ 12%, while selenides with 33 to 40% Ge were within 2%, glasses with Ga within about 3%, and tellurides 0 to 5% too light. The number density is the same quantity over the known mean mass, so it has the same errors. No deposited film was compared, and nor was any gap, formation energy or coordination number.", "properties": {"density": {"bar": "met", "least_change_taken_as_resolved": "13%"}, "number density": {"bar": "met", "least_change_taken_as_resolved": "13%"}}}, "density_g_per_cm3": {"mean": 3.469, "standard_error": 0.013}, "atoms_per_nm3": {"mean": 35.072, "standard_error": 0.135}, "mean_coordination": {"mean": 2.686, "standard_error": 0.003}, "formation_energy_ev_per_atom": {"mean": -0.124, "standard_error": 0.005}, "r2scan_gap_ev": {"mean": 0.956, "standard_error": 0.108}, "r2scan_gap_without_tail_states_ev": {"mean": 1.796, "standard_error": 0.074}, "hse06_gap_ev": {"mean": 1.347, "standard_error": 0.13}, "hse06_gap_without_tail_states_ev": {"mean": 2.315, "standard_error": 0.082}, "each_glass_density_g_per_cm3": [3.459, 3.489, 3.507, 3.477, 3.475, 3.516, 3.413, 3.493, 3.365, 3.412, 3.365, 3.495, 3.521, 3.515, 3.461, 3.536], "neighbours": {"As": {"As": {"number": 1.546, "distance_angstrom": 2.52}, "Ge": {"number": 0.26, "distance_angstrom": 2.488}, "S": {"number": 0.77, "distance_angstrom": 2.274}, "Se": {"number": 0.44, "distance_angstrom": 2.424}}, "Ge": {"As": {"number": 0.41, "distance_angstrom": 2.488}, "Ge": {"number": 0.059, "distance_angstrom": 2.568}, "S": {"number": 2.609, "distance_angstrom": 2.253}, "Se": {"number": 0.887, "distance_angstrom": 2.386}}, "S": {"As": {"number": 0.638, "distance_angstrom": 2.274}, "Ge": {"number": 1.368, "distance_angstrom": 2.253}, "S": {"number": 0.002, "distance_angstrom": 2.089}, "Se": {"number": 0.0, "distance_angstrom": 2.223}}, "Se": {"As": {"number": 0.893, "distance_angstrom": 2.424}, "Ge": {"number": 1.141, "distance_angstrom": 2.386}, "S": {"number": 0.001, "distance_angstrom": 2.223}}}, "small_cells": {"asked": 6, "relaxed": 6, "with_hse06": 6, "whose_relaxation_ended_early": 0, "with_crystalline_order": 0}, "run_times": ["a learned potential's quench at 0.5 K/ps in LAMMPS, 4 melts to a run, 4 runs (399 to 400 atoms): 4,673 to 6,244 s each on 4 vCPUs (AMD EPYC, Intel Xeon).", "a learned potential's quench of 6 small cells in LAMMPS (80 atoms): 325 s on 4 vCPUs (AMD EPYC).", "r²SCAN-D3 relaxation, 6 runs (79 to 81 atoms): 77 to 177 s each on 16 vCPUs (AMD EPYC, Intel Xeon).", "r²SCAN-D3 single point, 6 runs (79 to 81 atoms): 8 to 22 s each on 16 vCPUs (AMD EPYC, Intel Xeon).", "HSE06 single point, 6 runs (79 to 81 atoms): 23 to 53 s each on 16 vCPUs (AMD EPYC, Intel Xeon)."]}